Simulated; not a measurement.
{"formula": "C14H16O4", "space_group": "P-1", "property": "Bader charges", "method": {"name": "r²SCAN+rVV10, with Bader's analysis of the density", "program": "our DFT code", "known_error": "In our tests on over 100 crystals, our DFT code's and VASP's mean charges of an element differed by 0.01 e in the median, and by about 0.3 e at most, in perchlorates, where our DFT code's match a calculation with all the electrons."}, "notes": ["Sites are numbered by element in the order of the structure's list, and are given only where an element's atoms differ by 0.05 e or more.", "A Bader charge is not an oxidation state: in a salt it's usually smaller, and in an alloy it also counts how the atoms share the space.", "Our own script averages the atoms' charges, and gives any maximum of the density on a bond between two like atoms of a non-metal or metalloid to those atoms.", "The remaining notes are on the crystal's structure and ground state.", "In a crystal of molecules, the gap in r²SCAN+rVV10 was typically 35 to 45% narrower than by G₀W₀ in our tests."], "structure": {"cell": {"a": 7.061, "b": 7.889, "c": 11.072, "alpha": 77.27, "beta": 76.02, "gamma": 83.93}, "sites": [["C", "2i", 0.0501, 0.3106, 0.4229], ["C", "2i", 0.2172, 0.8772, 0.8157], ["C", "2i", 0.2291, 0.8297, 0.9523], ["C", "2i", 0.2301, 0.3831, 0.8131], ["C", "2i", 0.2486, 0.9557, 0.0254], ["C", "2i", 0.2544, 0.1392, 0.9785], ["C", "2i", 0.2657, 0.2544, 0.3845], ["C", "2i", 0.2642, 0.8935, 0.1542], ["C", "2i", 0.2773, 0.2517, 0.0534], ["C", "2i", 0.2839, 0.0064, 0.2313], ["C", "2i", 0.2911, 0.1846, 0.1783], ["C", "2i", 0.3007, 0.0634, 0.4331], ["C", "2i", 0.3059, 0.9477, 0.3603], ["C", "2i", 0.3921, 0.3623, 0.4283], ["H", "2i", 0.038, 0.7634, 0.6135], ["H", "2i", 0.0017, 0.2856, 0.5263], ["H", "2i", 0.0287, 0.4495, 0.3851], ["H", "2i", 0.0896, 0.9642, 0.8035], ["H", "2i", 0.1093, 0.4474, 0.8718], ["H", "2i", 0.2084, 0.7572, 0.7846], ["H", "2i", 0.2084, 0.4027, 0.717], ["H", "2i", 0.2458, 0.6665, 0.135], ["H", "2i", 0.2822, 0.3906, 0.0188], ["H", "2i", 0.3173, 0.0243, 0.5304], ["H", "2i", 0.328, 0.8094, 0.3954], ["H", "2i", 0.3448, 0.946, 0.7575], ["H", "2i", 0.3554, 0.3405, 0.5319], ["H", "2i", 0.3685, 0.4344, 0.8119], ["H", "2i", 0.3672, 0.5002, 0.3892], ["H", "2i", 0.4533, 0.6755, 0.6025], ["O", "2i", 0.223, 0.6712, 0.0036], ["O", "2i", 0.2334, 0.1989, 0.8587], ["O", "2i", 0.26, 0.7243, 0.206], ["O", "2i", 0.3219, 0.2985, 0.2451]], "relaxed_in": "r²SCAN+rVV10", "starting_structure": "a measured one from the Crystallography Open Database"}, "values": {"mean_charges_e": {"C": 0.24, "H": 0.08, "O": -1.18}, "charges_of_unlike_sites_e": {"C1": -0.03, "C2": -0.04, "C3": 0.91, "C4": 0.44, "C5": -0.01, "C6": 0.55, "C7": 0.48, "C8": 0.62, "C9": 0.01, "C10": 0.02, "C11": 0.53, "C12": -0.08, "C13": -0.04, "C14": -0.01, "H1": 0.02, "H2": 0.03, "H3": 0.02, "H4": 0.07, "H5": 0.07, "H6": 0.02, "H7": 0.03, "H8": 0.65, "H9": 0.13, "H10": 0.05, "H11": 0.06, "H12": 0.06, "H13": 0.01, "H14": 0.07, "H15": 0.04, "H16": 0.01, "O1": -1.21, "O2": -1.16, "O3": -1.22, "O4": -1.13}, "mean_basin_volumes_Å3": {"C": 9.0, "H": 6.3, "O": 15.3}}, "ground_state": {"method": "r²SCAN+rVV10", "program": "our DFT code", "energy_above_hull_meV_per_atom": 187, "magnetic_order": "none"}, "notes_on_the_results": {"notes": ["The remaining notes are on the crystal's structure and ground state.", "Its volume ends 8% smaller than in the measured structure from which it began. The calculation leaves out thermal and zero-point expansion."]}, "run_times": {"this_property": ["Our DFT code, r²SCAN+rVV10 single point with Bader charges (68 atoms, 72 k-points): 40 s on 16 vCPUs (Intel Xeon)."]}}